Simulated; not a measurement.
{"formula": "EuSe", "space_group": "Fm-3m", "property": "orbital make-up of the electronic states", "method": {"name": "r²SCAN+rVV10, with Löwdin's projections of the states", "program": "our DFT code", "known_error": "In our tests on 61 crystals, our DFT code and VASP agreed within 0.05 eV on a centre and 1 point on a share nine times in ten, but another choice of orbitals often changes a share by 10 to 60% of itself, and typically moves a centre by 0.1 eV, or by 0.3 for an early metal's d and 0.7 for a metal's p."}, "notes": ["Our DFT code projects the states on free atoms' orbitals, made orthogonal by Löwdin's method, and our own script averages over energy, so counts and shares are approximate.", "A shell's centre is the mean energy of the middle 80% of its filled states, over all its element's atoms, and its marks are the means around their 10% and 90% points. Its count includes its share of the bonds, so a formally empty shell has one too.", "Energies are from the Fermi level, and states are counted down to −12 eV, or −17 for Eu 5d and Se 4p. A shell may have gaps between its marks, so its centre is a mean and needn't be a level. Weight in a distant band can pull a mark far out, and the centre too.", "Densities of states are of both spins, and are converged to about 5%, except beside narrow peaks and in dips. Those at the Fermi level are averaged over about 0.1 eV, so beside a steep edge they take in its tail.", "The rest of the states lies in shells that aren't named, such as most elements' outer s, or in no orbital, as between the atoms. Most metals' empty p shells aren't projected on, so their neighbours' counts and shares take in part of that weight.", "The d shell of Eu is wide enough to take in part of the neighbours' states, so its weight in the filled states and at the Fermi level can be too high.", "These states are calculated without spin–orbit coupling, which would split Eu 4f and Se 4p.", "The remaining notes are on the crystal's structure and ground state.", "r²SCAN can make the volume of a compound of divalent Eu 5% too small."], "caution": "The crystal's structure or ground state is in some doubt; see the notes after the results.", "structure": {"cell": {"a": 6.078}, "sites": [["Eu", "4a", 0, 0, 0], ["Se", "4b", 0.5, 0.5, 0.5]], "relaxed_in": "r²SCAN+rVV10", "starting_structure": "a measured one from the Crystallography Open Database"}, "values": {"filled_shells": {"Eu 5d": {"electrons_per_atom": 1.4, "centre_eV": null, "lower_mark_eV": null, "upper_mark_eV": -1.7}, "Eu 4f": {"electrons_per_atom": 6.9, "centre_eV": -0.32, "lower_mark_eV": -0.4, "upper_mark_eV": -0.2}, "Se 4p": {"electrons_per_atom": 4.6, "centre_eV": -3.73, "lower_mark_eV": -4.7, "upper_mark_eV": -3.1}}, "states_at_the_fermi_level_per_eV_per_atom": 0.28, "mean_states_per_eV_per_atom_in_ranges_from_the_fermi_level": {"−1.5 to 0 eV": 2.33, "−0.3 to 0 eV": 4.95, "0 to 0.3 eV": 0.14, "0 to 1.5 eV": 0.27}, "shares_at_the_fermi_level_percent": {"Eu 4f": 85, "Eu 5d": 8, "Se 4p": 6, "the rest": 1}, "states_at_the_fermi_level_per_eV_per_atom_of_its_element": {"Eu 5d": 0.047, "Eu 4f": 0.47, "Se 4p": 0.034}}, "ground_state": {"method": "r²SCAN+rVV10", "program": "our DFT code", "energy_above_hull_meV_per_atom": 0, "magnetic_order": "ferromagnetic"}, "notes_on_the_results": {"notes": ["Part of Eu 5d lies far down, among the s bands, which pull its lower mark down to −13.7 eV, and can pull its centre too, which comes out at −4.82 eV, so neither is given as a value.", "Within 1.5 eV of the Fermi level the density of states, per eV and atom and averaged over about 0.1 eV, is highest (13.42) at −0.30 eV. It stays above half of that from −0.42 to −0.18 eV. Unaveraged, it is under 0.002, as in a gap or a very light band, from about −2.42 to −0.67 eV.", "The remaining notes are on the crystal's structure and ground state.", "Its volume ends 5% smaller than in the measured structure from which it began, which is beyond the usual error.", "r²SCAN puts europium's filled 4f states too high, which often closes a gap, and then makes its magnetic order unreliable. In that functional the crystal's electrons nearly fill whole bands, so the real one may well be a semiconductor.", "r²SCAN+rVV10 can choose the wrong magnetic order in a metal."]}, "run_times": {"this_property": ["Our DFT code, r²SCAN+rVV10 single point with density of states (2 atoms, 10×10×10 k-mesh, 19×19×19 k-mesh for the density of states, spin-polarised): 22 s on 4 vCPUs (AMD EPYC)."]}}